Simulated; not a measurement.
{"material": "amorphous Si₆₇B₃₃ oxide", "family": "silicate glasses and oxynitrides", "design": {"base": "Si", "second": "B", "second_percent": 33, "third": null, "third_percent": 0, "fourth": null, "fourth_percent": 0, "nitrogen": 0}, "nominal_atomic_percent": {"B": 11.64, "O": 64.73, "Si": 23.63}, "method": "One cell of this glass, which learned potentials quenched from the melt and DFT then relaxed. One cell's values scatter about the glass's. Springs kept the hot anions from pairing. So fast a quench leaves more disorder than a real glass has, and the composition may really crystallise or unmix. VASP then calculated the cells in r²SCAN+rVV10 at one k-point, without spin. A cell counts as relaxed if no force is over 0.15 eV/Å. A learned potential proposes how the ions follow a strain or a field, and directions in which it slides are pinned. That can leave one cell's modulus a fifth too high. The moduli are Voigt's averages, an upper bound. Neighbours are counted within 1.32 times the cation's usual distance to its three nearest anions, and their means are over the cations. The mean bond length averages each kind of bond's median. The formation energy is from the elements' crystals and molecules, whose runs had their own cutoff and k-meshes, with no correction. The electrons' responses are plain r²SCAN's. The spectrum is of independent electrons on a finer mesh, with the empty bands raised by HSE06's shift. Tauc's line is fitted where α is 30,000 to 200,000 per cm, and no gap is given where it ends well below the cells' lowest transitions. The index is at 633 nm, from ε∞ in a finite field, with that spectrum's dispersion.", "check_against_measurements": {"summary": "Against measurements on dense films and bulk glasses of oxides and oxynitrides, this method's mean error, and its root-mean-square error in a change, were: density 1% low and 5% (45 cases); Young's modulus 18% low and 21% (29 cases); index 1% high and 3% (34 cases); dielectric constant κ 3% low and 37% (76 cases); Tauc gap 13% low and 23% (31 cases, and 1 with no value). Over amorphous materials of all sorts, they were 1% high and 2% for 50 bond lengths, and 1% high and 13% for 53 coordination numbers. No formation energy or thermal conductivity was compared.", "properties": {"density": {"bar": "met", "least_change_taken_as_resolved": "12%"}, "Young's modulus": {"bar": "missed, with an error in a change of 21% (23% among films), against a bar of 11% and 64% for predicting no change", "least_change_taken_as_resolved": "26%"}, "refractive index": {"bar": "missed, with an error in a change of 4.1% among films, against a bar of 3.5% and 19% for predicting no change", "least_change_taken_as_resolved": "7%"}, "dielectric constant κ": {"bar": "missed, with an error in a change of 37% (45% among films), against a bar of 15% and 90% for predicting no change", "least_change_taken_as_resolved": "57%"}, "Tauc gap": {"bar": "missed, with an error in a change of 23%, against a bar of 9% and 39% for predicting no change", "least_change_taken_as_resolved": "26%"}, "mean bond length": {"bar": "missed, with an error in a change of 2.7% among films, against a bar of 2% and 22% for predicting no change", "least_change_taken_as_resolved": "4%"}, "mean coordination number": {"bar": "missed, with an error in a change of 13% (15% among films), against a bar of 10% and 69% for predicting no change", "least_change_taken_as_resolved": "17%"}}}, "caution": "Some of these results are doubtful; see the notes after them.", "atoms_in_the_cell": {"B": 12, "O": 66, "Si": 24}, "density_g_per_cm3": 2.209, "youngs_modulus_gpa": 53.452, "mean_coordination": 3.639, "mean_bond_length_angstrom": 1.553, "formation_energy_ev_per_atom": -2.844, "bulk_modulus_gpa": 35.213, "shear_modulus_gpa": 21.432, "failures": [], "structure_from_the_learned_potential": {"cubic_cell_side_angstrom": 11.176, "positions_angstrom": {"B": [[7.329, 9.98, 7.387], [0.898, 2.877, 10.53], [2.591, 6.606, 10.839], [2.503, 5.387, 3.459], [0.015, 5.265, 8.763], [7.1, 2.035, 8.55], [9.126, 5.268, 7.657], [9.177, 5.112, 10.016], [10.336, 8.636, 7.609], [5.522, 6.734, 7.645], [8.239, 2.213, 1.72], [10.534, 3.243, 1.162]], "O": [[6.833, 5.13, 1.982], [4.996, 7.955, 7.902], [5.91, 4.52, 10.811], [5.957, 6.461, 6.396], [8.062, 1.128, 2.527], [0.598, 0.56, 5.833], [3.58, 2.467, 5.001], [3.793, 10.965, 5.173], [8.466, 11.134, 4.912], [8.457, 5.133, 8.857], [3.76, 5.981, 10.565], [1.916, 0.332, 3.486], [7.233, 2.731, 0.977], [8.422, 7.212, 2.219], [6.409, 3.982, 5.613], [9.561, 10.907, 10.508], [6.135, 7.115, 10.936], [1.092, 2.699, 4.363], [8.384, 2.457, 4.779], [7.473, 2.196, 7.248], [6.551, 9.65, 3.913], [10.471, 1.014, 3.617], [10.49, 5.115, 7.608], [3.543, 1.12, 9.737], [6.241, 9.384, 1.27], [10.547, 5.301, 9.98], [1.669, 6.022, 0.482], [7.407, 6.078, 4.317], [11.031, 7.654, 3.04], [10.894, 2.585, 11.172], [4.19, 1.37, 7.253], [9.738, 7.671, 8.063], [6.022, 10.366, 7.56], [5.863, 2.305, 9.04], [1.397, 5.208, 8.712], [11.039, 9.617, 7.131], [2.643, 4.499, 2.42], [8.447, 5.381, 6.508], [5.583, 5.802, 8.627], [1.017, 2.716, 9.182], [1.561, 0.156, 8.222], [8.042, 1.55, 9.419], [1.973, 9.058, 4.161], [1.958, 3.413, 0.052], [9.047, 8.728, 4.215], [7.642, 9.172, 6.335], [9.426, 2.886, 1.84], [2.333, 7.867, 10.388], [1.803, 3.419, 6.758], [10.235, 0.771, 8.083], [1.674, 8.801, 1.585], [2.291, 6.701, 3.197], [3.542, 3.529, 8.682], [11.007, 8.762, 10.809], [3.6, 9.919, 8.64], [8.29, 10.321, 8.277], [8.245, 8.666, 10.812], [4.145, 9.741, 2.902], [9.627, 9.48, 1.696], [5.861, 9.484, 9.93], [0.127, 4.24, 1.688], [5.746, 7.428, 2.814], [5.938, 1.412, 5.256], [8.57, 4.85, 0.023], [2.547, 4.921, 4.737], [1.926, 10.406, 10.67]], "Si": [[2.276, 3.394, 5.217], [5.324, 5.895, 10.221], [9.596, 9.454, 0.065], [2.651, 10.998, 9.35], [8.893, 1.157, 3.932], [9.045, 0.33, 9.092], [7.084, 6.477, 2.809], [1.408, 8.95, 11.173], [2.978, 10.322, 3.914], [4.313, 2.099, 8.689], [7.042, 5.467, 5.743], [7.88, 9.645, 4.816], [0.743, 1.122, 4.311], [1.43, 8.042, 3.0], [1.632, 4.553, 1.158], [4.377, 1.228, 5.662], [9.549, 8.249, 2.769], [5.621, 9.061, 2.733], [1.979, 3.736, 8.319], [7.152, 4.315, 0.628], [7.052, 2.506, 5.712], [0.268, 0.036, 7.309], [6.639, 8.651, 11.056], [5.099, 9.426, 8.516]]}}, "structure_relaxed_by_dft": {"cubic_cell_side_angstrom": 11.182, "positions_angstrom": {"B": [[7.333, 10.009, 7.396], [0.892, 2.869, 10.529], [2.586, 6.612, 10.836], [2.492, 5.392, 3.458], [0.023, 5.273, 8.77], [7.113, 2.049, 8.554], [9.136, 5.257, 7.653], [9.183, 5.101, 10.023], [10.357, 8.639, 7.631], [5.528, 6.75, 7.639], [8.232, 2.199, 1.721], [10.527, 3.237, 1.155]], "O": [[6.84, 5.129, 1.977], [5.016, 7.98, 7.885], [5.907, 4.522, 10.813], [5.965, 6.461, 6.391], [8.055, 1.11, 2.532], [0.603, 0.561, 5.836], [3.578, 2.472, 5.004], [3.787, 10.977, 5.181], [8.467, 11.131, 4.92], [8.468, 5.112, 8.855], [3.76, 5.996, 10.558], [1.912, 0.323, 3.485], [7.225, 2.724, 0.978], [8.424, 7.218, 2.219], [6.414, 3.982, 5.614], [9.563, 10.916, 10.523], [6.14, 7.114, 10.951], [1.083, 2.693, 4.363], [8.388, 2.449, 4.775], [7.48, 2.198, 7.248], [6.56, 9.641, 3.918], [10.471, 0.992, 3.616], [10.506, 5.128, 7.609], [3.541, 1.132, 9.743], [6.236, 9.384, 1.267], [10.554, 5.304, 9.988], [1.666, 6.019, 0.473], [7.417, 6.074, 4.313], [11.039, 7.66, 3.039], [10.888, 2.579, 11.165], [4.19, 1.374, 7.26], [9.772, 7.678, 8.109], [6.023, 10.4, 7.564], [5.871, 2.308, 9.04], [1.409, 5.213, 8.727], [11.035, 9.631, 7.141], [2.633, 4.5, 2.416], [8.455, 5.385, 6.507], [5.588, 5.826, 8.631], [1.022, 2.717, 9.177], [1.575, 0.151, 8.216], [8.066, 1.579, 9.426], [1.977, 9.06, 4.172], [1.951, 3.406, 0.051], [9.052, 8.722, 4.225], [7.643, 9.184, 6.351], [9.424, 2.865, 1.832], [2.32, 7.876, 10.391], [1.806, 3.419, 6.762], [10.254, 0.783, 8.098], [1.68, 8.812, 1.589], [2.293, 6.709, 3.195], [3.553, 3.54, 8.685], [11.009, 8.772, 10.824], [3.612, 9.926, 8.672], [8.294, 10.356, 8.285], [8.254, 8.668, 10.829], [4.148, 9.739, 2.911], [9.625, 9.494, 1.711], [5.885, 9.482, 9.923], [0.117, 4.24, 1.674], [5.75, 7.426, 2.812], [5.94, 1.411, 5.259], [8.568, 4.838, 0.021], [2.525, 4.921, 4.737], [1.917, 10.42, 10.675]], "Si": [[2.267, 3.393, 5.218], [5.324, 5.901, 10.226], [9.599, 9.464, 0.077], [2.654, 11.01, 9.36], [8.893, 1.144, 3.934], [9.059, 0.348, 9.107], [7.089, 6.474, 2.807], [1.405, 8.963, 0.001], [2.981, 10.326, 3.92], [4.32, 2.107, 8.695], [7.05, 5.466, 5.739], [7.884, 9.639, 4.828], [0.738, 1.115, 4.308], [1.433, 8.048, 3.004], [1.626, 4.552, 1.153], [4.379, 1.233, 5.668], [9.554, 8.25, 2.774], [5.625, 9.061, 2.735], [1.987, 3.742, 8.322], [7.148, 4.307, 0.625], [7.057, 2.504, 5.713], [0.273, 0.042, 7.314], [6.648, 8.65, 11.062], [5.11, 9.442, 8.514]]}}, "notes_on_the_results": {"known_limit": "Over the 6 cells of amorphous Si₆₇B₃₃ oxide, 4 of the 72 B atoms have only two neighbours. The learned potential's fast quench often leaves such atoms, so boron's coordination here, and the properties that depend on it, needn't be a real glass's."}, "run_times": ["melt and quench on the learned potential PET-MAD-S 1.6, 5 runs (102 atoms): 2,838 to 7,536 s each on 4 vCPUs (AMD EPYC, Intel Xeon).", "r²SCAN+rVV10 relaxation in VASP, 6 runs (102 atoms): 239 to 1,832 s each on 16 vCPUs (AMD EPYC, Intel Xeon).", "r²SCAN response to a field in VASP, 4 runs (102 atoms): 758 to 1,279 s each on 16 vCPUs (AMD EPYC, Intel Xeon).", "r²SCAN+rVV10 force constants in VASP, 4 runs (102 atoms): 414 to 1,774 s each on 16 vCPUs (AMD EPYC, Intel Xeon).", "r²SCAN+rVV10 elastic constants in VASP, 6 runs (102 atoms): 811 to 1,110 s each on 16 vCPUs (AMD EPYC, Intel Xeon).", "HSE06 levels in VASP, 4 runs (102 atoms): 129 to 156 s each on 16 vCPUs (AMD EPYC, Intel Xeon).", "r²SCAN optical spectrum in VASP, 4 runs (102 atoms): 443 to 654 s each on 16 vCPUs (AMD EPYC, Intel Xeon).", "melt and quench on the learned potential PET-MAD-S 1.6 (with VASP's single points, to correct its pressure) (102 atoms): 3,877 s on 4 vCPUs (Intel Xeon).", "r²SCAN response to a field in VASP (again, by damped steps, as the Born charges had missed their sum rule), 2 runs (102 atoms): 1,024 to 1,145 s each on 16 vCPUs (Intel Xeon)."]}